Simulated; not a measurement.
{"formula": "ZnCoCr4O8", "space_group": "F-43m", "property": "infrared spectrum", "method": {"name": "r²SCAN+U (U = 2.3 eV on Co and 1 eV on Cr), from the harmonic vibrations at Γ and the Born charges, with those charges from Berry phases, and with the electronic permittivity in HSE06", "program": "dft", "known_error": "In our tests of r²SCAN on 200 measured infrared and Raman lines of 41 crystals, half of the frequencies were within 1.6% and nine in ten within 7%, soft ones worst, but no intensity was compared with a measurement; none of those tests was on a magnet."}, "notes": ["In our tests HSE06's electronic permittivity was 5% below the measured one in MnO, and 7 to 25% below PBEsol+U's in four oxides.", "By symmetry, the optical modes are 3A1 + 3E, seen in Raman spectra alone; 7T2, seen in both Raman and infrared spectra; and 3T1, seen in neither.", "Only a few kinds of bond are examined in naming a mode's motion, so it may also stretch others.", "The magnetic order has less symmetry than the atoms, and the modes are averaged over its domains, so any splitting that it causes is left out.", "The lines are at their harmonic, transverse frequencies. Stability away from Γ wasn't calculated. Intensities are areas, averaged over directions and for a mole of the formula as it's written. A relative one has the largest as 100, and is null where symmetry forbids the line. Only the main shares of the kinetic energy are given.", "The remaining notes are on the crystal's structure and ground state.", "In our tests on oxides, the gap in r²SCAN with a U missed measured ones by 0.5 eV on average, and was about as often too wide as too narrow.", "r²SCAN+U can choose the wrong magnetic order, or give one to a crystal that really has none."], "caution": "The crystal's structure or ground state is in some doubt; see the notes after the results.", "values": {"infrared_active_lines": 7, "strongest_line_cm-1": 485, "its_intensity_km_per_mol": 6429, "total_intensity_km_per_mol": 9136, "highest_polar_longitudinal_frequency_cm-1": 716, "lines": [{"frequency_cm-1": 184, "symmetry": "T2", "relative_intensity": 1, "raman_active": true, "kinetic_energy": "Zn 76%"}, {"frequency_cm-1": 200, "symmetry": "T2", "relative_intensity": 2, "raman_active": true, "kinetic_energy": "Co 70%, Cr 19%"}, {"frequency_cm-1": 206, "symmetry": "T1", "relative_intensity": null, "raman_active": false, "kinetic_energy": "Cr 79%, O 21%"}, {"frequency_cm-1": 311, "symmetry": "E", "relative_intensity": null, "raman_active": true, "kinetic_energy": "Cr 97%"}, {"frequency_cm-1": 371, "symmetry": "T2", "relative_intensity": 6, "raman_active": true, "kinetic_energy": "Cr 70%"}, {"frequency_cm-1": 432, "symmetry": "T1", "relative_intensity": null, "raman_active": false, "kinetic_energy": "O 100%"}, {"frequency_cm-1": 453, "symmetry": "E", "relative_intensity": null, "raman_active": true, "kinetic_energy": "O 100%"}, {"frequency_cm-1": 459, "symmetry": "T1", "relative_intensity": null, "raman_active": false, "kinetic_energy": "O 79%, Cr 21%"}, {"frequency_cm-1": 462, "symmetry": "A1", "relative_intensity": null, "raman_active": true, "kinetic_energy": "Cr 94%"}, {"frequency_cm-1": 485, "symmetry": "T2", "relative_intensity": 100, "raman_active": true, "kinetic_energy": "O 67%, Cr 33%"}, {"frequency_cm-1": 488, "symmetry": "E", "relative_intensity": null, "raman_active": true, "kinetic_energy": "O 97%"}, {"frequency_cm-1": 510, "symmetry": "T2", "relative_intensity": 0, "raman_active": true, "kinetic_energy": "O 95%"}, {"frequency_cm-1": 602, "symmetry": "T2", "relative_intensity": 4, "raman_active": true, "kinetic_energy": "O 96%"}, {"frequency_cm-1": 604, "symmetry": "T2", "relative_intensity": 29, "raman_active": true, "kinetic_energy": "O 81%, Cr 18%", "motion": "stretches Co–O"}, {"frequency_cm-1": 652, "symmetry": "A1", "relative_intensity": null, "raman_active": true, "kinetic_energy": "O 94%"}, {"frequency_cm-1": 687, "symmetry": "A1", "relative_intensity": null, "raman_active": true, "kinetic_energy": "O 100%"}]}, "structure": {"cell": {"a": 8.339}, "sites": [["Zn", "4a", 0, 0, 0], ["Co", "4c", 0.25, 0.25, 0.25], ["Cr", "16e", 0.625, 0.625, 0.625], ["O", "16e", 0.3867, 0.3867, 0.3867], ["O", "16e", 0.8639, 0.8639, 0.8639]], "relaxed_in": "r²SCAN+U (U = 2.3 eV on Co and 1 eV on Cr)", "starting_structure": "a calculated one from the Materials Project"}, "ground_state": {"method": "r²SCAN+U", "program": "dft", "energy_above_hull_meV_per_atom": 1, "magnetic_order": "antiferromagnetic", "kind_of_order_is_decided_in_this_method": false}, "notes_on_the_results": {"notes": ["The Born charges, as means over directions and each element's atoms, are 2.31 for Zn, 2.36 for Co, 3.02 for Cr and −2.09 for O. A line's dipole needn't follow from the mean Born charges, since their principal values run from 2.46 to 4.16 for Cr. A flat surface's strongest phonon polariton, at which the permittivity is −1, lies at 689 cm⁻¹, and most of its motion is that of lines of higher frequency than the one at 485 cm⁻¹.", "The remaining notes are on the crystal's structure and ground state.", "The magnetic order is undecided, since the lowest states are too close to rank with confidence.", "The gap depends on the order: in r²SCAN+U and on the same k-points, another state, with a net moment of 3.0 μB per formula unit, has a gap that is 0.35 eV narrower.", "In its magnetic order, a distortion strains the crystal by up to 0.5% and shifts atoms by up to 0.02 Å, which is averaged out in the structure that is given."]}, "run_times": {"this_property": ["r²SCAN+U finite-difference Γ-point phonons with their ground state (28 atoms, 64 k-points, spin-polarised): 22 min on 16 vCPUs (AMD EPYC).", "r²SCAN+U single point with Berry-phase polarisation, 51 runs (28 atoms, 75 k-points, spin-polarised): 18 to 64 s each on 16 vCPUs (AMD EPYC), summing to 37 min.", "HSE06 single point (28 atoms, 18 k-points, spin-polarised): 6.0 min on 16 vCPUs (AMD EPYC).", "HSE06 DFPT permittivity and Born charges with their ground state (28 atoms, 18 k-points, further k-points of its own for the field's response, spin-polarised): 4.8 min on 32 vCPUs (AMD EPYC).", "Together these used 20 vCPU-hours."]}}